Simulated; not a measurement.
{"formula": "VCrMnRu", "space_group": "F-43m", "property": "magnetocrystalline anisotropy and orbital moments", "method": {"name": "r²SCAN with spin–orbit coupling, by second variation with a local stand-in for r²SCAN's exchange–correlation kernel in the spins' response", "program": "dft", "known_error": "We haven't tested its orbital moments against measurements."}, "notes": ["In the calculated order, spins are opposed in all of the Cr–Mn pairs at 2.60 Å and in all of the Cr–V pairs at 2.60 Å. The real crystal's pattern can be another.", "Orbital moments are means over a site's atoms, within atomic spheres, in second variation, and positive where parallel to the atom's spin.", "The finest k-mesh has 729 points, with 43 empty bands and a smearing of 0.1 eV.", "The remaining notes are on the crystal's structure and ground state.", "r²SCAN puts the magnetic metals Cr, Fe and Co too low in energy beside many of their compounds, so one that has been made can seem unstable, most of all where that element is among its competing phases.", "r²SCAN can give a metal moments that are too large, or that the real one lacks, and can choose the wrong order."], "values": {"anisotropy_constant_MJ_per_m3": null, "spin_magnetisation_T": 0.44, "orbital_moments_μB": {"spins along a": {"V": -0.018, "Cr": -0.005, "Mn": 0.01, "Ru": -0.012}}}, "structure": {"cell": {"a": 5.996}, "sites": [["V", "4a", 0, 0, 0], ["Cr", "4c", 0.25, 0.25, 0.25], ["Mn", "4b", 0.5, 0.5, 0.5], ["Ru", "4d", 0.75, 0.75, 0.75]], "relaxed_in": "r²SCAN", "starting_structure": "a calculated one from the Alexandria database"}, "ground_state": {"method": "r²SCAN", "program": "dft", "energy_above_hull_meV_per_atom": 10, "magnetic_order": "ferrimagnetic"}, "notes_on_the_results": {"notes": ["Spin–orbit coupling is added to the collinear state by second variation. In r²SCAN the spin moments within atomic spheres are V 1.12, Cr −2.64, Mn 3.58 μB.", "The crystal and its order are cubic, so to second order in the coupling no direction is favoured. The fourth-order constant that is left isn't calculated. In a metal it is usually some hundredths of a MJ/m³, but can be much more where an atom has a large orbital moment."]}, "run_times": {"this_property": ["r²SCAN single point with force-theorem magnetic anisotropy (4 atoms, 9×9×9 k-mesh, spin-polarised): 32 s on 4 vCPUs (Intel Xeon)."]}}